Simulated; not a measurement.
{"formula": "Sm2Ti2O5S2", "space_group": "I4/mmm", "property": "the f ion's valence, multiplet and levels, and the gap that they leave", "method": {"name": "the Hubbard-I limit, starting from the crystal as relaxed in r²SCAN", "program": "Elk 10.2.4; Quantum ESPRESSO 7.5 for the free ion's tabulated level and orbital", "run_in": "PBEsol", "as_run": ["Hubbard-I limit, from all-electron PBEsol without spin in Elk, with Sm's 4f electrons held in its core. The model omits their mixing with the bands, and their crystal field. The count is changed on every Sm at once, so a dilute one's levels may differ."], "by_quantity": ["effective moment of the f ion: the free ion's multiplets, at 300 K", "position of the lowest empty 4f level, valence of the f ion: Hubbard-I limit"], "in_general": "All-electron PBEsol holds the f electrons in the core. Half an electron more or fewer gives the energy to gain or lose one. The free ion's multiplets are added, scaled to the lanthanides' measured spectra and ionisation energies (NIST). Mixing, crystal field and relaxation are left out. The loss energy is within 0.4 eV of EuO's and Ce₂O₃'s measured gaps, the gain energy 1 eV under Eu₂O₃'s (arXiv:1203.6771, cond-mat/0503667). Elk gives the crystal's levels, Quantum ESPRESSO the free ion's level and orbital, and TRIQS its multiplets. Our own scripts integrate the orbital's repulsion, add these up and choose the valence.", "caveats": ["PBEsol puts the filled bands too high.", "The f level, and any gap that it sets, moves by about 0.3 eV with the size of the sphere in which the f electrons are held.", "Our PAW files hold the 4f electrons of Sm in the core, as those of a trivalent ion, so its 4f moments and levels are left out unless a method treats that shell by name."]}, "notes": ["Hubbard-I limit, from all-electron PBEsol without spin in Elk, with Sm's 4f electrons held in its core. The model omits their mixing with the bands, and their crystal field. The count is changed on every Sm at once, so a dilute one's levels may differ."], "structure": {"cell": {"a": 3.816, "c": 23.136}, "sites": [["Sm", "4e", 0, 0, 0.3344], ["Ti", "4e", 0, 0, 0.0776], ["O", "2a", 0, 0, 0], ["O", "8g", 0, 0.5, 0.0972], ["S", "4e", 0, 0, 0.2038]], "relaxed_in": "r²SCAN", "starting_structure": "a measured one from the Crystallography Open Database"}, "values": {"f_ion's_valence_in_the_Hubbard-I_limit": 3, "energy_to_lift_an_f_electron_into_the_empty_bands_in_the_Hubbard-I_limit_in_eV": 6.9, "energy_to_bring_an_electron_from_the_filled_bands_into_the_f_shell_in_the_Hubbard-I_limit_in_eV": 3.3, "gap_in_the_Hubbard-I_limit_where_it_is_zero_or_a_4f_level_sets_it_in_eV": null, "PBEsol_gap_of_the_bands_other_than_f_at_the_valence_in_the_Hubbard-I_limit_in_eV": 0.8, "free_f_ion's_effective_moment_at_300_K_in_μB": 1.6}, "notes_on_the_results": {"notes": ["Sm is trivalent here, with five 4f electrons. For each Sm, it would cost 6.9 eV to lift one into the empty bands and 3.3 eV to bring one in from the filled bands.", "With trivalent Sm, the other bands have a gap of 0.8 eV, which PBEsol usually makes 1 to 2 eV too small. PBEsol puts the filled bands too high. With Eu³⁺ filling the cells of 15 hosts, the cost of gaining an electron came out 0.2 to 2 eV under the peak of its charge-transfer absorption in them (Dorenbos, J. Mater. Chem. C 11, 8129, 2023), and least so beside Ti, V or S. The 4f levels lie outside that gap, though they may lie just inside the true one.", "Before rounding, the two costs add up to 10.1 eV. Of that, 0.8 eV is the bands' gap, and −0.3 eV comes from Hund's rules and spin–orbit coupling. The other 9.6 eV is mostly the screened repulsion U between evenly spread 4f electrons, and partly the Fermi level's shift as the other bands fill or empty.", "The free ion's ground multiplet is ⁶H5/2, with g = 0.30 and a saturated moment of 0.7 μB, and the next lies 135 meV higher. Its effective moment at 300 K is 1.6 μB, against 0.9 from that multiplet alone.", "Leaving the ion in an excited multiplet gives further strong peaks, which cost up to 2.7 eV more in photoemission, and up to 3.5 eV more in inverse photoemission."]}, "run_times": {"this_calculation": ["Elk, PBEsol all-electron ground state with f electrons in the core, 3 runs (11 atoms): 2.1 to 3.9 min each on 16 vCPUs, summing to 9.1 min."]}}